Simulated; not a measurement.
{"material": "amorphous Ta₇₂Hf₁₉Al₉ oxide", "family": "amorphous high-κ oxides", "design": {"base": "Ta", "second": "Hf", "second_percent": 19, "third": "Al", "third_percent": 9, "fourth": null, "fourth_percent": 0, "nitrogen": 0}, "nominal_atomic_percent": {"Al": 2.71, "Hf": 5.73, "O": 69.83, "Ta": 21.72}, "method": "One cell of this glass, which learned potentials quenched from the melt and DFT then relaxed. One cell's values scatter about the glass's. Springs kept the hot anions from pairing. So fast a quench leaves more disorder than a real glass has, and the composition may really crystallise or unmix. VASP then calculated the cells in r²SCAN+rVV10 at one k-point, without spin. A cell counts as relaxed if no force is over 0.15 eV/Å. A learned potential proposes how the ions follow a strain or a field, and directions in which it slides are pinned. That can leave one cell's modulus a fifth too high. The moduli are Voigt's averages, an upper bound. Neighbours are counted within 1.32 times the cation's usual distance to its three nearest anions, and their means are over the cations. The mean bond length averages each kind of bond's median. The formation energy is from the elements' crystals and molecules, whose runs had their own cutoff and k-meshes, with no correction. The electrons' responses are plain r²SCAN's. The spectrum is of independent electrons on a finer mesh, with the empty bands raised by HSE06's shift. Tauc's line is fitted where α is 30,000 to 200,000 per cm, and no gap is given where it ends well below the cells' lowest transitions. The index is at 633 nm, from ε∞ in a finite field, with that spectrum's dispersion.", "check_against_measurements": {"summary": "Against measurements on dense films and bulk glasses of oxides and oxynitrides, this method's mean error, and its root-mean-square error in a change, were: density 1% low and 5% (45 cases); Young's modulus 18% low and 21% (29 cases); index 1% high and 3% (34 cases); dielectric constant κ 3% low and 37% (76 cases); Tauc gap 13% low and 23% (31 cases, and 1 with no value). Over amorphous materials of all sorts, they were 1% high and 2% for 50 bond lengths, and 1% high and 13% for 53 coordination numbers. No formation energy or thermal conductivity was compared.", "properties": {"density": {"bar": "met", "least_change_taken_as_resolved": "12%"}, "Young's modulus": {"bar": "missed, with an error in a change of 21% (23% among films), against a bar of 11% and 64% for predicting no change", "least_change_taken_as_resolved": "26%"}, "refractive index": {"bar": "missed, with an error in a change of 4.1% among films, against a bar of 3.5% and 19% for predicting no change", "least_change_taken_as_resolved": "7%"}, "dielectric constant κ": {"bar": "missed, with an error in a change of 37% (45% among films), against a bar of 15% and 90% for predicting no change", "least_change_taken_as_resolved": "57%"}, "Tauc gap": {"bar": "missed, with an error in a change of 23%, against a bar of 9% and 39% for predicting no change", "least_change_taken_as_resolved": "26%"}, "mean bond length": {"bar": "missed, with an error in a change of 2.7% among films, against a bar of 2% and 22% for predicting no change", "least_change_taken_as_resolved": "4%"}, "mean coordination number": {"bar": "missed, with an error in a change of 13% (15% among films), against a bar of 10% and 69% for predicting no change", "least_change_taken_as_resolved": "17%"}}}, "atoms_in_the_cell": {"Al": 3, "Hf": 5, "O": 67, "Ta": 21}, "density_g_per_cm3": 7.587, "youngs_modulus_gpa": 118.869, "mean_coordination": 5.793, "mean_bond_length_angstrom": 1.977, "formation_energy_ev_per_atom": -3.158, "bulk_modulus_gpa": 90.245, "shear_modulus_gpa": 46.416, "failures": [], "structure_from_the_learned_potential": {"cubic_cell_side_angstrom": 10.941, "positions_angstrom": {"Al": [[4.928, 1.018, 1.575], [6.044, 0.323, 9.569], [2.517, 6.881, 1.63]], "Hf": [[0.005, 2.358, 6.417], [0.041, 10.323, 4.888], [4.822, 8.058, 9.505], [7.724, 3.617, 5.994], [5.414, 6.684, 5.901]], "O": [[9.638, 8.299, 2.561], [1.085, 9.685, 0.916], [3.334, 8.382, 2.087], [4.95, 2.265, 5.863], [8.559, 9.597, 6.589], [9.4, 0.493, 0.837], [5.7, 1.536, 0.007], [6.74, 10.574, 7.922], [10.033, 6.974, 7.191], [9.18, 5.517, 9.775], [5.344, 9.793, 10.147], [0.169, 4.185, 7.48], [9.485, 10.717, 3.495], [4.131, 8.788, 5.079], [8.771, 6.447, 4.697], [9.044, 2.979, 10.527], [10.073, 0.525, 6.347], [9.453, 5.544, 2.399], [8.982, 9.111, 0.389], [6.398, 6.851, 9.829], [7.07, 0.518, 1.831], [2.027, 2.153, 6.715], [9.689, 3.24, 5.103], [6.509, 4.139, 9.202], [1.498, 5.99, 8.731], [0.8, 1.927, 1.734], [6.183, 4.901, 6.207], [4.557, 10.601, 2.765], [9.768, 2.109, 8.131], [7.73, 0.945, 9.698], [9.677, 10.398, 8.936], [6.233, 10.816, 5.007], [5.252, 1.567, 8.483], [4.731, 2.628, 2.305], [6.985, 3.482, 1.11], [10.322, 8.398, 4.997], [7.472, 1.745, 6.69], [6.278, 5.52, 2.389], [6.938, 9.042, 2.72], [1.548, 10.048, 6.305], [2.84, 8.739, 8.76], [1.361, 6.822, 3.106], [4.057, 3.975, 7.92], [2.33, 4.942, 6.2], [0.401, 5.803, 5.033], [3.175, 2.487, 10.079], [9.094, 2.789, 2.258], [0.795, 0.587, 10.051], [6.676, 8.036, 5.119], [0.557, 1.506, 4.52], [1.919, 7.446, 6.522], [3.169, 3.613, 4.345], [0.877, 4.141, 3.253], [8.553, 4.413, 7.638], [3.488, 7.217, 10.751], [3.927, 6.221, 4.637], [0.199, 8.496, 9.613], [1.154, 6.706, 0.54], [1.601, 10.193, 3.6], [0.654, 3.407, 10.152], [7.439, 6.93, 7.362], [3.122, 0.711, 1.032], [7.314, 3.707, 4.042], [4.162, 10.581, 6.992], [3.277, 5.359, 2.246], [4.669, 7.605, 7.488], [4.618, 4.481, 10.927]], "Ta": [[5.574, 9.447, 4.003], [10.785, 2.665, 3.208], [4.813, 3.219, 9.417], [7.539, 5.694, 8.871], [3.362, 3.277, 6.206], [8.509, 9.966, 2.092], [8.622, 7.801, 6.081], [1.698, 7.405, 9.862], [7.884, 1.754, 0.512], [10.292, 6.899, 3.517], [10.488, 9.983, 10.596], [2.28, 5.36, 4.223], [5.635, 0.698, 6.668], [8.632, 0.318, 7.715], [9.989, 3.789, 9.17], [0.687, 6.033, 6.928], [1.606, 1.93, 0.0], [2.541, 10.054, 2.055], [4.874, 4.385, 1.785], [7.916, 4.433, 2.5], [2.97, 9.005, 6.783]]}}, "structure_relaxed_by_dft": {"cubic_cell_side_angstrom": 10.856, "positions_angstrom": {"Al": [[5.096, 0.93, 1.5], [6.298, 0.401, 9.491], [2.821, 6.978, 1.486]], "Hf": [[0.136, 2.279, 6.287], [10.854, 10.226, 4.652], [4.808, 8.27, 9.545], [6.876, 3.417, 6.355], [5.181, 6.761, 6.05]], "O": [[9.679, 8.306, 2.2], [2.023, 8.838, 0.778], [3.877, 8.258, 2.5], [5.061, 2.27, 5.909], [8.314, 9.376, 6.277], [9.303, 0.568, 0.893], [5.974, 1.739, 0.002], [6.577, 10.312, 7.83], [9.727, 6.764, 6.893], [9.141, 5.404, 9.578], [5.317, 10.027, 10.282], [0.102, 4.145, 7.433], [9.289, 10.628, 3.429], [3.946, 8.856, 5.278], [8.572, 6.349, 4.208], [8.54, 2.873, 10.29], [9.888, 0.559, 6.009], [9.64, 5.402, 2.275], [8.354, 9.223, 0.198], [6.564, 7.214, 9.589], [6.946, 0.545, 1.834], [2.155, 2.303, 6.452], [10.176, 3.413, 4.902], [6.218, 4.506, 9.18], [1.086, 6.354, 8.635], [0.873, 1.894, 1.678], [5.363, 4.781, 6.247], [4.612, 10.54, 2.731], [9.75, 1.929, 7.983], [8.122, 0.413, 9.394], [9.914, 9.931, 8.268], [5.874, 10.509, 4.945], [5.599, 1.737, 8.444], [4.765, 2.374, 2.457], [6.95, 3.622, 1.706], [10.1, 8.269, 4.726], [7.41, 1.475, 6.509], [6.234, 5.484, 2.986], [6.84, 8.893, 2.707], [1.375, 10.09, 6.204], [2.646, 8.8, 8.832], [1.497, 6.989, 2.899], [3.88, 3.843, 8.065], [2.257, 4.973, 6.063], [0.438, 5.938, 4.797], [3.158, 2.289, 9.982], [9.091, 2.857, 2.415], [0.665, 0.243, 10.186], [6.468, 7.841, 4.959], [0.714, 1.395, 4.365], [1.797, 7.491, 6.482], [3.688, 3.951, 4.243], [1.296, 4.098, 3.139], [8.211, 4.116, 7.631], [3.686, 7.217, 10.726], [3.831, 6.52, 4.637], [10.713, 8.484, 10.216], [1.441, 6.317, 0.478], [1.482, 9.999, 3.298], [0.452, 3.077, 10.036], [7.202, 6.598, 6.987], [3.17, 0.622, 0.988], [7.599, 3.725, 4.597], [3.911, 10.7, 7.202], [3.422, 5.49, 2.283], [4.539, 7.77, 7.592], [4.655, 4.169, 0.395]], "Ta": [[5.252, 9.026, 3.829], [0.059, 2.753, 3.238], [4.801, 3.162, 9.57], [7.477, 5.8, 8.77], [3.548, 3.502, 6.18], [8.322, 9.829, 2.031], [8.436, 7.603, 5.722], [1.494, 7.589, 10.02], [7.952, 2.039, 0.992], [10.396, 6.916, 3.197], [9.76, 10.148, 10.137], [2.344, 5.515, 4.065], [5.517, 0.49, 6.569], [8.562, 0.118, 7.405], [9.793, 3.61, 8.985], [0.633, 6.002, 6.823], [1.569, 1.709, 10.832], [2.805, 9.901, 2.046], [4.896, 4.196, 2.258], [7.981, 4.686, 3.063], [2.771, 9.085, 6.859]]}}, "run_times": ["melt and quench on the learned potential PET-MAD-S 1.6 (with VASP's single points, to correct its pressure), 6 runs (96 to 100 atoms): 6,678 to 10,663 s each on 4 vCPUs (AMD EPYC).", "r²SCAN+rVV10 relaxation in VASP, 6 runs (96 to 100 atoms): 572 to 2,584 s each on 16 vCPUs (AMD EPYC, Intel Xeon).", "r²SCAN response to a field in VASP, 4 runs (96 to 100 atoms): 875 to 1,578 s each on 16 vCPUs (Intel Xeon).", "r²SCAN+rVV10 force constants in VASP, 4 runs (96 to 100 atoms): 693 to 1,297 s each on 16 vCPUs (AMD EPYC, Intel Xeon).", "r²SCAN+rVV10 elastic constants in VASP, 6 runs (96 to 100 atoms): 1,045 to 2,367 s each on 16 vCPUs (AMD EPYC, Intel Xeon).", "HSE06 levels in VASP, 4 runs (96 to 100 atoms): 190 to 341 s each on 16 vCPUs (AMD EPYC, Intel Xeon).", "r²SCAN optical spectrum in VASP, 4 runs (96 to 100 atoms): 689 to 941 s each on 16 vCPUs (AMD EPYC, Intel Xeon)."]}